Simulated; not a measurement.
{"formula": "MgTi2MnIr2Al2", "space_group": "P-4m2", "property": "altermagnetism and spin splitting", "method": {"name": "r²SCAN", "program": "dft", "known_error": "Its classing of a given order agreed with a second analysis for all 137 antiferromagnets in our tests, so it is as sure as the calculated order and structure."}, "notes": ["In the calculated order, spins are opposed in all of the Mn–Mn pairs at 4.38 Å and in none at 6.16 Å. The real crystal's pattern can be another.", "The values leave out spin–orbit coupling.", "The remaining notes are on the crystal's structure and ground state.", "r²SCAN can give a metal moments that are too large, or that the real one lacks, and can choose the wrong order."], "values": {"is_altermagnet": false, "largest_spin_moment_within_a_sphere_μB": 3.73}, "structure": {"cell": {"a": 4.379, "c": 6.158}, "sites": [["Mg", "1a", 0, 0, 0], ["Ti", "2g", 0, 0.5, 0.2554], ["Mn", "1c", 0.5, 0.5, 0.5], ["Ir", "1b", 0.5, 0.5, 0], ["Ir", "1d", 0, 0, 0.5], ["Al", "2g", 0, 0.5, 0.7439]], "relaxed_in": "r²SCAN", "starting_structure": "a calculated one from the Open Quantum Materials Database"}, "ground_state": {"method": "r²SCAN", "program": "dft", "energy_above_hull_meV_per_atom": 13, "magnetic_order": "antiferromagnetic"}, "notes_on_the_results": {"notes": ["It isn't an altermagnet, since a translation takes one spin's atoms to the other's, which makes the two spins' bands the same at every k-point. None of the orders that were searched is one."]}}